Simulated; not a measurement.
{"formula": "Na4LiNp3N8", "space_group": "R-3m", "property": "orbital make-up of the electronic states", "method": {"name": "r²SCAN, with Löwdin's projections of the states", "program": "our DFT code", "known_error": "In our tests on 61 crystals, our DFT code and VASP agreed within 0.05 eV on a centre and 1 point on a share nine times in ten, but another choice of orbitals often changes a share by 10 to 60% of itself, and typically moves a centre by 0.1 eV, or by 0.3 for an early metal's d and 0.7 for a metal's p."}, "notes": ["Our DFT code projects the states on free atoms' orbitals, made orthogonal by Löwdin's method, and our own script averages over energy, so counts and shares are approximate.", "A shell's centre is the mean energy of the middle 80% of its filled states, over all its element's atoms, and its marks are the means around their 10% and 90% points. Its count includes its share of the bonds, so a formally empty shell has one too.", "What a shell has below the lowest energy that is counted, as in the 2s bands of N, O and F, is left out, so its count can be short.", "Energies are from the valence-band top, and states are counted down to −12 eV. A shell may have gaps between its marks, so its centre is a mean and needn't be a level. Weight in a distant band can pull a mark far out, and the centre too.", "In reality the 5f states of Np are much changed by spin–orbit coupling and by correlation, which are left out, so their figures are only a rough guide.", "The shares of the highest filled and the lowest empty state are means over any states that are degenerate with them. Those within 0.3 eV can differ, since a flatter band nearby can outweigh that state.", "The rest of the states lies in shells that aren't named, such as most elements' outer s, or in no orbital, as between the atoms. Most metals' empty p shells aren't projected on, so their neighbours' counts and shares take in part of that weight.", "The d shell of Np is wide enough to take in part of the neighbours' states, so its weight in the filled states can be too high.", "The remaining notes are on the crystal's structure and ground state.", "A partly filled 5f shell has several states in r²SCAN, and a calculation can end in one that is up to 0.1 eV per atom above the lowest, with another gap and another ranking of the magnetic orders.", "The ground state's moments on neptunium are the spins alone, without the orbital moments that spin–orbit coupling brings. The real moments on neptunium, and their order, may be quite different, or they may vanish.", "r²SCAN puts the filled 5f levels of neptunium too high and the empty ones too low, so the real gap may be much wider than r²SCAN's.", "With spin–orbit coupling a gap in r²SCAN is usually too narrow, so it needn't be nearer the real one than the gap without.", "r²SCAN can choose the wrong magnetic order, or give one to a crystal that really has none."], "caution": "The crystal's structure or ground state is in some doubt; see the notes after the results.", "values": {"filled_shells": {"Np 6d": {"electrons_per_atom": 2.0, "centre_eV": -3.15, "lower_mark_eV": -5.9, "upper_mark_eV": -1.4}, "Np 5f": {"electrons_per_atom": 3.8, "centre_eV": -1.5, "lower_mark_eV": -3.0, "upper_mark_eV": -0.3}, "N 2p": {"electrons_per_atom": 3.8, "centre_eV": -2.27, "lower_mark_eV": -3.8, "upper_mark_eV": -0.7}}, "shares_within_0.3_eV_of_the_valence_band_top_percent": {"Np 5f": 57, "N 2p": 38, "Np 6d": 1, "the rest": 3}, "shares_within_0.3_eV_of_the_conduction_band_bottom_percent": {"Np 5f": 92, "N 2p": 4, "Np 6d": 2, "the rest": 2}, "shares_of_the_highest_filled_state_percent": {"N 2p": 62, "Np 5f": 35, "the rest": 3}, "shares_of_the_lowest_empty_state_percent": {"Np 5f": 96, "Np 6d": 2, "N 2p": 2, "the rest": 1}}, "structure": {"cell": {"a": 6.803, "c": 16.595}, "sites": [["Na", "3a", 0, 0, 0], ["Na", "9e", 0.5, 0, 0], ["Li", "3b", 0, 0, 0.5], ["Np", "9d", 0.5, 0, 0.5], ["N", "6c", 0, 0, 0.2323], ["N", "18h", 0.1475, 0.8525, 0.1057]], "relaxed_in": "r²SCAN", "starting_structure": "a calculated one from the Alexandria database"}, "ground_state": {"method": "r²SCAN", "program": "our DFT code", "energy_above_hull_meV_per_atom": 78, "magnetic_order": "antiferromagnetic"}, "notes_on_the_results": {"notes": ["The remaining notes are on the crystal's structure and ground state.", "In its magnetic order, a distortion strains the crystal by up to 2.6% and shifts atoms by up to 0.10 Å, which is averaged out in the structure that is given."]}, "run_times": {"this_property": ["Our DFT code, r²SCAN single point with density of states (32 atoms, 5×5×5 k-mesh, 10×10×10 k-mesh for the density of states, spin-polarised): 4.1 min on 16 vCPUs (Intel Xeon)."]}}